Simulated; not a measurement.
{"formula": "SrCo2(PO4)2", "space_group": "P-1", "property": "vacancy", "of": {"defect": "P vacancy", "site": ["P", "2i", 0.106, 0.7805, 0.6894], "charge": 0}, "method": {"name": "r²SCAN+U (U = 2.3 eV on Co) supercell, relaxed in a fixed cell", "program": "dft", "known_error": ""}, "notes": ["It is in a ferrimagnetic supercell of 104 atoms that repeats every 10.2 Å.", "No start put an electron or a hole on a chosen atom, so a lower state in which one is trapped may have been missed.", "In the compound the chemical potential of P is at most its element's, and wherever it is lower, the vacancy costs less by as much.", "Only the neutral defect was calculated, though in a crystal with a gap a charged one may cost less.", "An element's sites are numbered in the order in which the structure lists them.", "The remaining notes are on the crystal's structure and ground state.", "In our tests on oxides, the gap in r²SCAN with a U missed measured ones by 0.5 eV on average, and was about as often too wide as too narrow.", "r²SCAN+U can choose the wrong magnetic order, or give one to a crystal that really has none."], "structure": {"cell": {"a": 5.02, "b": 8.661, "c": 9.294, "alpha": 114.27, "beta": 102.92, "gamma": 92.97}, "sites": [["Sr", "2i", 0.225, 0.2336, 0.0531], ["Co", "2i", 0.1592, 0.4174, 0.706], ["Co", "2i", 0.3845, 0.1082, 0.4145], ["P", "2i", 0.106, 0.7805, 0.6894], ["P", "2i", 0.3066, 0.7081, 0.187], ["O", "2i", 0.0088, 0.3347, 0.8414], ["O", "2i", 0.0092, 0.6196, 0.7066], ["O", "2i", 0.0267, 0.9355, 0.8186], ["O", "2i", 0.0695, 0.2313, 0.4783], ["O", "2i", 0.3553, 0.7538, 0.0535], ["O", "2i", 0.4165, 0.7958, 0.6992], ["O", "2i", 0.423, 0.8662, 0.3588], ["O", "2i", 0.4406, 0.5568, 0.2007]], "relaxed_in": "r²SCAN+U (U = 2.3 eV on Co)", "starting_structure": "a calculated one from the Materials Project"}, "values": {"formation_energy_with_its_atom_put_in_its_element_eV": 12.33, "the_same_with_no_atom_moved_eV": 15.94, "element_as": "black P (space group Cmce; measured enthalpies usually start from red P or else from white P, which lies higher)", "change_of_net_moment_muB": 1.0}, "ground_state": {"method": "r²SCAN+U", "program": "dft", "energy_above_hull_meV_per_atom": 0, "magnetic_order": "ferrimagnetic"}, "notes_on_the_results": {"notes": ["Of the sites that DFT relaxed, the cheapest is P1.", "Relaxing moves the nearest atoms: 4 O by between 0.20 Å inwards and 0.47 Å outwards. That counts only the distance from the site, and the whole move is up to 1.04 Å. The distances that shorten by 0.4 Å or more, to under 3.6 Å, are 1 Co–O from 2.52 to 1.72 Å, 1 O–O from 2.52 to 1.33 Å, 1 Co–O from 3.39 to 1.94 Å, 1 Co–Co from 4.23 to 3.14 Å, 1 Co–Co from 5.02 to 3.20 Å, 1 Co–O from 4.37 to 2.74 Å and 9 more, which may include new bonds. One further Co atom moves by 1.5 Å.", "The crystal's gap in r²SCAN+U is 3.69 eV, and the vacancy leaves 2.0 empty states in it, about 1.2 eV above the valence band, and 4.0 empty states in it, about 1.9 eV above the valence band (from 1.7 to 2.1 eV in this cell), and 5.0 empty states in it, about 3.1 eV above the valence band (from 2.8 to 3.4 eV in this cell). Further empty levels lie down to about 0.2 eV under the conduction band, and its filled levels lie up to about 0.2 eV above the valence band.", "A learned potential (PET-OMat) gave DFT its first guess. It also pushed the atoms around this vacancy to look for other minima, and the lowest that it reached in that way led DFT to the form that counts. Such a search can miss a still lower one. Ten further starting structures for DFT, on one of the sites, had a new bond or two between the vacancy's anions, or one anion moved into the empty site. Those gave no clearly lower form. Also relaxed: P1 from a starting structure with an anion in the empty site, 0.04 eV higher (its largest move is O's 1.63 Å, its shortest new contact is O–O at 1.44 Å and its highest filled level lies about 1.0 eV above the valence band); P1 from a starting structure with bonded anions, 0.38 eV higher (its largest move is O's 1.12 Å, its shortest new contact is O–O at 1.33 Å and its highest filled level lies about 0.4 eV above the valence band); P1 from a starting structure with an anion in the empty site, 0.42 eV higher (its largest move is O's 1.02 Å, its shortest new contact is O–O at 1.44 Å and its highest filled level lies about 0.6 eV above the valence band); P1 from a starting structure with bonded anions, 0.63 eV higher; P1 from a starting structure with bonded anions, 0.74 eV higher; P1 from its first guess, 0.80 eV higher; P1 from a starting structure with bonded anions, 0.95 eV higher; P1 from a starting structure with bonded anions, 1.00 eV higher; P1 from a starting structure with an anion in the empty site, 1.15 eV higher; P1 from the undistorted crystal, 1.54 eV higher. A further site was relaxed only with that potential, which puts P2 higher, though it can misrank them.", "The remaining notes are on the crystal's structure and ground state.", "Its opposed Co moments are equal, as in an antiferromagnet, and it counts as ferrimagnetic only because no symmetry relates their sites."]}, "run_times": {"this_property": ["The learned potential PET-OMat, relaxations of a supercell with a vacancy (103 atoms, 2 defect positions): 3.7 min on 16 vCPUs (AMD EPYC).", "r²SCAN+U relaxation in a fixed cell, 14 runs (4 k-points, spin-polarised): from 2.6 min (104 atoms, 6 steps) to 10 min (103 atoms, 18 steps) on 16 vCPUs (Intel Xeon), summing to 92 min.", "r²SCAN+U single point, 5 runs (spin-polarised): from 17 s (26 atoms, 16 k-points) to 3.0 min (103 atoms, 12 k-points) on 16 vCPUs (Intel Xeon), summing to 8.0 min.", "Together these used 28 vCPU-hours.", "Its runs, timed or not, include those on the perfect crystal, but not any shared ones behind its element's energy."]}}